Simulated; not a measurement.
{"material": "Si/Si₀.₈₇₅Ge₀.₁₂₅ on Si₀.₇₅Ge₀.₂₅(001)", "family": "junctions of silicon, germanium and tin", "design": {"substrate": "Si0.75Ge0.25", "face": "001", "first": "Si", "second": "Si0.875Ge0.125"}, "junction": "Si/Si₀.₈₇₅Ge₀.₁₂₅ on Si₀.₇₅Ge₀.₂₅(001)", "substrate": "Si0.75Ge0.25", "face": "001", "method": "VASP. Each layer is strained to the substrate's lattice and relaxed in r²SCAN+rVV10. Its band edges are HSE06's, plus the shift that spin–orbit coupling gives the valence edge in r²SCAN. A superlattice of the two, relaxed in r²SCAN, lines them up. An alloy's conduction edge is the centre of its lowest unfolded valley. Its valence edge comes from the centre of its cell's three top levels, split again by the standard three-band formula, with its parents' calculated splitting under this strain and the cell's own strength of spin–orbit coupling.", "check_against_measurements": {"summary": "Against 19 measured junctions on (001), the barrier for holes missed by 0.10 eV on average, which passed narrowly. Most were measured by only one laboratory each, 17 have pure silicon as one side, and only three differ in tin, by up to 10%. The four barriers for electrons all join silicon to alloys with at most 35% germanium, so those in germanium-rich or tin alloys are unchecked, as are junctions of germanium with its tin alloys, the (110) face and the gaps.", "properties": {"barrier for holes": {"bar": "met", "least_change_taken_as_resolved": "0.2 eV"}, "barrier for electrons": {"bar": "missed, with only four measured junctions against the six needed, though those were 0.05 eV off on average", "least_change_taken_as_resolved": "0.2 eV"}}}, "limits": "The atoms are at rest and the interfaces abrupt. Each layer is taken as coherent and uniform, whether or not it could be grown so. This method's gaps are mostly too small, by up to about 0.3 eV in cubic III–V compounds, 0.5 in cubic II–VI ones and 0.9 in ZnO, so it can close a narrow gap that is really open. Against the centre of the top levels in cells of 256 atoms, in r²SCAN without spin–orbit coupling, an alloy's valence edge was mostly within 0.04 eV, but up to 0.12 too low in alloys of very unlike anions, whose highest, partly localised level lay up to 0.18 above it. The small cell also mixes the valleys, so the conduction edge can lie 0.3 eV above the cell's lowest level, and is then uncertain by about 0.1.", "definition": "A barrier is the step in energy that a carrier meets in passing from the first layer into the second, as the mean of the superlattice's two interfaces. For electrons it is the second layer's conduction edge less the first's, and for holes the first layer's valence edge less the second's.", "barriers_eV": {"HSE06": {"electrons": 0.099, "holes": -0.052}, "HSE06 with spin–orbit coupling": {"electrons": 0.099, "holes": -0.063}}, "alignment_as_calculated": "of type II, with electrons in the first layer and holes in the second, whose edges lie 0.90 eV apart, though its smaller barrier is near enough to zero for the method's error to change the type", "first_layer": {"material": "Si", "cell": "four atoms", "unstrained_a_by_Vegards_law_A": 5.432, "mean_strain_in_plane_percent": 0.99, "strain_along_growth_axis_percent": -0.77, "mean_tensile_stress_in_plane_GPa": 1.8, "mean_bond_lengths_A": {"Si–Si": 2.362}, "band_gap_eV": {"HSE06": 0.964, "HSE06 with spin–orbit coupling": 0.961}, "HSE06_valleys_above_conduction_edge_eV": {"Δ": [0.16, 0.16, 0.0], "X": [0.31, 0.31, 0.16], "L": [1.12, 1.12, 1.12, 1.12], "Γ": [2.22]}, "r2SCAN_splitting_of_top_two_valence_bands_eV": 0.117, "structure_before_relaxing": {"cell_A": [[3.879, 0.0, 0.0], [0.0, 3.879, 0.0], [0.0, 0.0, 5.382]], "symbols": ["Si", "Si", "Si", "Si"], "positions_A": [[0.0, 0.0, 0.673], [1.94, 0.0, 2.018], [1.94, 1.94, 3.364], [0.0, 1.94, 4.709]]}, "structure_after_relaxing": {"cell_A": [[3.879, 0.0, 0.0], [0.0, 3.879, 0.0], [0.0, 0.0, 5.39]], "symbols": ["Si", "Si", "Si", "Si"], "positions_A": [[-0.0, 0.0, 0.674], [1.94, -0.0, 2.021], [1.94, 1.94, 3.369], [0.0, 1.94, 4.716]]}}, "second_layer": {"material": "Si0.875Ge0.125", "cell": "one special quasirandom structure of 32 atoms", "unstrained_a_by_Vegards_law_A": 5.459, "mean_strain_in_plane_percent": 0.49, "strain_along_growth_axis_percent": -0.5, "mean_tensile_stress_in_plane_GPa": 1.0, "mean_bond_lengths_A": {"Ge–Ge": 2.432, "Si–Ge": 2.392, "Si–Si": 2.36}, "band_gap_eV": {"HSE06": 1.011, "HSE06 with spin–orbit coupling": 0.997}, "HSE06_valleys_above_conduction_edge_eV": {"Δ": [0.09, 0.1, 0.0], "X": [0.19, 0.22, 0.1], "L": [0.96, 0.95, 0.96, 0.95], "Γ": [2.16]}, "splitting_of_top_two_valence_bands_from_its_parents_under_this_strain_eV": 0.05, "small_cells_own_highest_level_above_the_valence_edge_eV": 0.004, "structure_before_relaxing": {"cell_A": [[7.758, 0.0, 0.0], [0.0, 7.758, 0.0], [0.0, 0.0, 10.867]], "symbols": ["Si", "Si", "Si", "Si", "Si", "Si", "Si", "Si", "Si", "Si", "Si", "Si", "Si", "Si", "Si", "Si", "Si", "Si", "Si", "Ge", "Si", "Ge", "Si", "Ge", "Si", "Si", "Si", "Si", "Si", "Si", "Ge", "Si"], "positions_A": [[0.0, 0.0, 0.679], [1.94, 0.0, 2.038], [1.94, 1.94, 3.396], [0.0, 1.94, 4.755], [0.0, 0.0, 6.113], [1.94, 0.0, 7.471], [1.94, 1.94, 8.83], [0.0, 1.94, 10.188], [0.0, 3.879, 0.679], [1.94, 3.879, 2.038], [1.94, 5.819, 3.396], [0.0, 5.819, 4.755], [0.0, 3.879, 6.113], [1.94, 3.879, 7.471], [1.94, 5.819, 8.83], [0.0, 5.819, 10.188], [3.879, 0.0, 0.679], [5.819, 0.0, 2.038], [5.819, 1.94, 3.396], [3.879, 1.94, 4.755], [3.879, 0.0, 6.113], [5.819, 0.0, 7.471], [5.819, 1.94, 8.83], [3.879, 1.94, 10.188], [3.879, 3.879, 0.679], [5.819, 3.879, 2.038], [5.819, 5.819, 3.396], [3.879, 5.819, 4.755], [3.879, 3.879, 6.113], [5.819, 3.879, 7.471], [5.819, 5.819, 8.83], [3.879, 5.819, 10.188]]}, "structure_after_relaxing": {"cell_A": [[7.758, 0.0, 0.0], [0.0, 7.758, 0.0], [0.0, 0.0, 10.864]], "symbols": ["Si", "Si", "Si", "Si", "Si", "Si", "Si", "Si", "Si", "Si", "Si", "Si", "Si", "Si", "Si", "Si", "Si", "Si", "Si", "Ge", "Si", "Ge", "Si", "Ge", "Si", "Si", "Si", "Si", "Si", "Si", "Ge", "Si"], "positions_A": [[0.004, -0.0, 0.677], [1.932, -0.004, 2.042], [1.916, 1.943, 3.37], [0.007, 1.943, 4.741], [0.028, -0.001, 6.08], [1.932, -0.007, 7.469], [1.916, 1.94, 8.806], [0.004, 1.944, 10.187], [0.007, 3.88, 0.683], [1.932, 3.883, 2.042], [1.935, 5.815, 3.396], [0.004, 5.815, 4.748], [0.004, 3.879, 6.101], [1.933, 3.886, 7.47], [1.935, 5.818, 8.833], [0.028, 5.816, 10.209], [3.875, -0.02, 0.704], [5.826, -0.007, 2.037], [5.843, 1.939, 3.374], [3.872, 1.943, 4.742], [3.851, -0.021, 6.106], [5.826, 0.018, 7.447], [5.843, 1.964, 8.826], [3.876, 1.944, 10.189], [3.872, 3.9, 0.709], [5.826, 3.887, 2.037], [5.823, 5.819, 3.401], [3.875, 5.815, 4.75], [3.875, 3.898, 6.127], [5.826, 3.862, 7.45], [5.822, 5.793, 8.855], [3.851, 5.816, 10.212]]}}, "superlattice_before_relaxing": {"cell_A": [[7.758, 0.0, 0.0], [0.0, 7.758, 0.0], [0.0, 0.0, 32.466]], "symbols": ["Si", "Si", "Si", "Si", "Si", "Si", "Si", "Si", "Si", "Si", "Si", "Si", "Si", "Si", "Si", "Si", "Si", "Si", "Si", "Si", "Si", "Si", "Si", "Si", "Si", "Si", "Si", "Si", "Si", "Si", "Si", "Si", "Si", "Si", "Si", "Si", "Si", "Si", "Si", "Si", "Si", "Si", "Si", "Si", "Si", "Si", "Si", "Si", "Si", "Si", "Si", "Si", "Si", "Si", "Si", "Si", "Si", "Si", "Si", "Si", "Si", "Si", "Si", "Si", "Si", "Si", "Si", "Ge", "Si", "Ge", "Si", "Ge", "Si", "Si", "Si", "Si", "Si", "Si", "Ge", "Si", "Si", "Si", "Si", "Si", "Si", "Si", "Si", "Si", "Si", "Si", "Si", "Ge", "Si", "Si", "Si", "Si"], "positions_A": [[0.0, 0.0, 0.674], [1.94, 0.0, 2.021], [1.94, 1.94, 3.369], [0.0, 1.94, 4.716], [0.0, 0.0, 6.064], [1.94, 0.0, 7.411], [1.94, 1.94, 8.759], [0.0, 1.94, 10.106], [0.0, 0.0, 11.454], [1.94, 0.0, 12.801], [1.94, 1.94, 14.149], [0.0, 1.94, 15.497], [0.0, 3.879, 0.674], [1.94, 3.879, 2.021], [1.94, 5.819, 3.369], [0.0, 5.819, 4.716], [0.0, 3.879, 6.064], [1.94, 3.879, 7.411], [1.94, 5.819, 8.759], [0.0, 5.819, 10.106], [0.0, 3.879, 11.454], [1.94, 3.879, 12.801], [1.94, 5.819, 14.149], [0.0, 5.819, 15.497], [3.879, 0.0, 0.674], [5.819, 0.0, 2.021], [5.819, 1.94, 3.369], [3.879, 1.94, 4.716], [3.879, 0.0, 6.064], [5.819, 0.0, 7.411], [5.819, 1.94, 8.759], [3.879, 1.94, 10.106], [3.879, 0.0, 11.454], [5.819, 0.0, 12.801], [5.819, 1.94, 14.149], [3.879, 1.94, 15.497], [3.879, 3.879, 0.674], [5.819, 3.879, 2.021], [5.819, 5.819, 3.369], [3.879, 5.819, 4.716], [3.879, 3.879, 6.064], [5.819, 3.879, 7.411], [5.819, 5.819, 8.759], [3.879, 5.819, 10.106], [3.879, 3.879, 11.454], [5.819, 3.879, 12.801], [5.819, 5.819, 14.149], [3.879, 5.819, 15.497], [0.004, 7.758, 16.848], [1.932, 7.755, 18.212], [1.916, 1.943, 19.54], [0.007, 1.943, 20.912], [0.028, 7.758, 22.25], [1.932, 7.752, 23.639], [1.916, 1.94, 24.976], [0.004, 1.944, 26.357], [0.007, 3.88, 16.853], [1.932, 3.883, 18.213], [1.935, 5.815, 19.567], [0.004, 5.815, 20.919], [0.004, 3.879, 22.271], [1.933, 3.886, 23.64], [1.935, 5.818, 25.003], [0.028, 5.816, 26.38], [3.875, 7.739, 16.874], [5.826, 7.751, 18.207], [5.843, 1.939, 19.545], [3.872, 1.943, 20.912], [3.851, 7.738, 22.276], [5.826, 0.018, 23.618], [5.843, 1.964, 24.996], [3.876, 1.944, 26.359], [3.872, 3.9, 16.88], [5.826, 3.887, 18.208], [5.823, 5.819, 19.572], [3.875, 5.815, 20.92], [3.875, 3.898, 22.297], [5.826, 3.862, 23.62], [5.822, 5.793, 25.025], [3.851, 5.816, 26.382], [0.004, 7.758, 27.711], [1.932, 7.755, 29.076], [1.916, 1.943, 30.404], [0.007, 1.943, 31.776], [0.007, 3.88, 27.717], [1.932, 3.883, 29.076], [1.935, 5.815, 30.43], [0.004, 5.815, 31.783], [3.875, 7.739, 27.738], [5.826, 7.751, 29.071], [5.843, 1.939, 30.409], [3.872, 1.943, 31.776], [3.872, 3.9, 27.744], [5.826, 3.887, 29.071], [5.823, 5.819, 30.436], [3.875, 5.815, 31.784]]}, "superlattice_after_relaxing": {"cell_A": [[7.758, 0.0, 0.0], [0.0, 7.758, 0.0], [0.0, 0.0, 32.466]], "symbols": ["Si", "Si", "Si", "Si", "Si", "Si", "Si", "Si", "Si", "Si", "Si", "Si", "Si", "Si", "Si", "Si", "Si", "Si", "Si", "Si", "Si", "Si", "Si", "Si", "Si", "Si", "Si", "Si", "Si", "Si", "Si", "Si", "Si", "Si", "Si", "Si", "Si", "Si", "Si", "Si", "Si", "Si", "Si", "Si", "Si", "Si", "Si", "Si", "Si", "Si", "Si", "Si", "Si", "Si", "Si", "Si", "Si", "Si", "Si", "Si", "Si", "Si", "Si", "Si", "Si", "Si", "Si", "Ge", "Si", "Ge", "Si", "Ge", "Si", "Si", "Si", "Si", "Si", "Si", "Ge", "Si", "Si", "Si", "Si", "Si", "Si", "Si", "Si", "Si", "Si", "Si", "Si", "Ge", "Si", "Si", "Si", "Si"], "positions_A": [[-0.001, 0.001, 0.667], [1.936, -0.003, 2.022], [1.94, 1.94, 3.366], [0.0, 1.94, 4.716], [-0.0, 0.002, 6.067], [1.94, 0.001, 7.414], [1.94, 1.94, 8.763], [-0.0, 1.94, 10.112], [0.0, 0.0, 11.46], [1.94, 0.001, 12.809], [1.941, 1.939, 14.16], [-0.001, 1.939, 15.507], [-0.001, 3.879, 0.666], [1.936, 3.883, 2.021], [1.936, 5.819, 3.372], [0.0, 5.819, 4.723], [-0.0, 3.878, 6.067], [1.94, 3.879, 7.414], [1.94, 5.819, 8.763], [-0.0, 5.819, 10.111], [0.0, 3.88, 11.46], [1.94, 3.878, 12.809], [1.942, 5.819, 14.155], [-0.001, 5.82, 15.496], [3.88, -0.024, 0.685], [5.823, -0.003, 2.022], [5.819, 1.94, 3.367], [3.879, 1.94, 4.716], [3.879, 0.001, 6.065], [5.818, 0.001, 7.414], [5.819, 1.94, 8.763], [3.879, 1.94, 10.11], [3.879, 0.001, 11.459], [5.818, 0.001, 12.808], [5.817, 1.939, 14.159], [3.88, 1.939, 15.508], [3.88, 3.904, 0.684], [5.823, 3.883, 2.022], [5.822, 5.819, 3.373], [3.879, 5.819, 4.717], [3.879, 3.879, 6.065], [5.818, 3.879, 7.414], [5.819, 5.819, 8.762], [3.879, 5.819, 10.111], [3.879, 3.879, 11.459], [5.818, 3.878, 12.808], [5.816, 5.819, 14.155], [3.88, 5.82, 15.507], [-0.001, 7.752, 16.849], [1.936, 7.752, 18.199], [1.916, 1.945, 19.524], [0.01, 1.943, 20.904], [0.03, 7.756, 22.243], [1.932, 7.751, 23.635], [1.916, 1.94, 24.973], [0.005, 1.944, 26.356], [-0.003, 3.885, 16.846], [1.936, 3.885, 18.19], [1.939, 5.813, 19.555], [0.004, 5.814, 20.908], [0.005, 3.88, 22.264], [1.932, 3.886, 23.636], [1.935, 5.818, 25.001], [0.03, 5.815, 26.38], [3.88, 7.757, 16.858], [5.822, 7.754, 18.205], [5.843, 1.939, 19.542], [3.87, 1.943, 20.905], [3.85, 7.737, 22.27], [5.826, 0.017, 23.613], [5.843, 1.963, 24.994], [3.874, 1.944, 26.358], [3.882, 3.881, 16.854], [5.822, 3.884, 18.204], [5.82, 5.818, 19.565], [3.875, 5.814, 20.915], [3.874, 3.898, 22.292], [5.826, 3.861, 23.615], [5.822, 5.791, 25.024], [3.849, 5.815, 26.382], [0.004, 7.759, 27.71], [1.931, 7.756, 29.077], [1.914, 1.938, 30.416], [-0.003, 1.939, 31.78], [0.01, 3.879, 27.719], [1.931, 3.882, 29.087], [1.933, 5.821, 30.437], [-0.001, 5.82, 31.787], [3.875, 7.739, 27.738], [5.827, 7.75, 29.067], [5.844, 1.939, 30.401], [3.882, 1.939, 31.779], [3.869, 3.899, 27.746], [5.827, 3.888, 29.068], [5.825, 5.819, 30.431], [3.88, 5.82, 31.779]]}, "run_times": ["r²SCAN+rVV10 relaxation of a strained layer in VASP, 2 runs (4 to 32 atoms): 111 to 806 s each on 16 vCPUs (AMD EPYC).", "r²SCAN and HSE06 levels of a strained layer in VASP, 2 runs (4 to 32 atoms): 34 to 477 s each on 16 vCPUs (AMD EPYC, Intel Xeon).", "r²SCAN levels of a strained layer, without and with spin–orbit coupling, in VASP, 2 runs (4 to 32 atoms): 35 to 188 s each on 16 vCPUs (AMD EPYC, Intel Xeon).", "r²SCAN relaxation of the superlattice in VASP (96 atoms): 207 s on 60 vCPUs (AMD EPYC)."]}